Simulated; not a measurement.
{"formula": "YAgGa", "space_group": "P-6m2", "property": "Bader charges", "method": {"name": "r²SCAN, with Bader's analysis of the density", "program": "our DFT code", "known_error": "In our tests on over 100 crystals, our DFT code's and VASP's mean charges of an element differed by 0.01 e in the median, and by about 0.3 e at most, in perchlorates, where our DFT code's match a calculation with all the electrons."}, "notes": ["Sites are numbered by element in the order of the structure's list, and are given only where an element's atoms differ by 0.05 e or more.", "A Bader charge is not an oxidation state: in a salt it's usually smaller, and in an alloy it also counts how the atoms share the space.", "Our own script averages the atoms' charges, and gives any maximum of the density on a bond between two like atoms of a non-metal or metalloid to those atoms.", "Electrons between the atoms, as in an electride, count as an atom's unless the density has a maximum there."], "caution": "The crystal's structure or ground state is in some doubt; see the notes after the results.", "structure": {"cell": {"a": 4.557, "c": 7.029}, "sites": [["Y", "1a", 0, 0, 0], ["Y", "1b", 0, 0, 0.5], ["Ag", "2h", "1/3", "2/3", 0.2412], ["Ga", "2i", "2/3", "1/3", 0.2813]], "relaxed_in": "r²SCAN", "starting_structure": "a calculated one from the Open Quantum Materials Database"}, "values": {"mean_charges_e": {"Y": 1.68, "Ag": -1.0, "Ga": -0.68}, "charges_of_unlike_sites_e": {"Y1": 1.72, "Y2": 1.64}, "mean_basin_volumes_Å3": {"Y": 16.2, "Ag": 24.7, "Ga": 22.3}}, "ground_state": {"method": "r²SCAN", "program": "our DFT code", "energy_above_hull_meV_per_atom": 15, "magnetic_order": "none"}, "notes_on_the_results": {"notes": ["The remaining notes are on the crystal's structure and ground state.", "The crystal lies 15 meV per atom above another structure of this formula, one built by analogy with a form of CeAgGa, in space group Imm2."]}, "run_times": {"this_property": ["Our DFT code, r²SCAN single point with Bader charges (6 atoms, 847 k-points): 27 s on 4 vCPUs (Intel Xeon)."]}}